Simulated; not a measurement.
{"formula": "CaHfO3", "space_group": "R-3c", "property": "Seebeck coefficient against doping and temperature", "of": {"carriers": "holes"}, "method": {"name": "Boltzmann equation at a constant relaxation time, on HSE06's bands with spin–orbit coupling, as our own script fitted them to its levels and r²SCAN's", "program": "The DFT code and BoltzTraP2 26.3.1", "known_error": "In our only tests with gaps over 1 eV in r²SCAN, on three oxides and TiCoSb, whose gaps reach 2.2 eV, it fell short of all 14 measured coefficients, typically by a third."}, "notes": ["BoltzTraP2 interpolated the bands from 88 k-points that symmetry leaves distinct, and misses further points near the edges by about 5 meV.", "Each mass is that of one parabolic band with as many holes and the same conductivity or Seebeck coefficient.", "The values without an axis are for grains of all orientations side by side.", "While one sign of carrier conducts, the coefficient depends on how the relaxation time changes with energy, and not on its length. The second set of values has scattering in proportion to the density of states, which in doped crystals missed measurements by more, nearly always falling short, and sometimes had the wrong sign.", "Doping only moves the Fermi level in the static crystal's bands, which is crude at 10²¹ per cm³. Phonon drag and polarons are left out, and whether the crystal can be so doped or so heated isn't calculated.", "The remaining notes are on the crystal's structure and ground state.", "The gap in r²SCAN is typically 20 to 30% too narrow, by our tests."], "caution": "Some of these results are doubtful; see the notes after them.", "values": {"net_doping_per_cm3": [1e+18, 1e+19, 1e+20, 1e+21], "seebeck_coefficient_microvolt_per_K": {"300 K": [482, 289, 137, 120], "600 K": [703, 506, 325, 204], "900 K": [831, 633, 439, 266]}, "seebeck_coefficient_with_scattering_by_density_of_states_microvolt_per_K": {"300 K": [402, 209, 46, -57], "600 K": [546, 349, 160, 9], "900 K": [648, 450, 254, 79]}, "seebeck_coefficient_by_axis_microvolt_per_K": {"a": {"300 K": [482, 289, 141, 145], "600 K": [720, 524, 343, 218], "900 K": [840, 642, 447, 270]}, "c": {"300 K": [481, 289, 134, 93], "600 K": [685, 488, 306, 187], "900 K": [821, 623, 429, 260]}}, "conductivity_over_relaxation_time_1e18_per_ohm_m_s": {"300 K": [0.028, 0.27, 2.1, 9.5], "600 K": [0.013, 0.13, 1.2, 8.5], "900 K": [0.0081, 0.081, 0.8, 7.1]}, "conductivity_over_relaxation_time_by_axis_1e18_per_ohm_m_s": {"a": {"300 K": [0.02, 0.19, 1.5, 7.4], "600 K": [0.0098, 0.097, 0.9, 7.0], "900 K": [0.0066, 0.066, 0.65, 6.0]}, "c": {"300 K": [0.044, 0.43, 3.4, 14], "600 K": [0.019, 0.19, 1.7, 11], "900 K": [0.011, 0.11, 1.1, 9.4]}}, "fermi_level_below_the_valence_band_top_eV": {"300 K": [-0.08, -0.02, 0.06, 0.17], "600 K": [-0.26, -0.14, -0.02, 0.12], "900 K": [-0.5, -0.32, -0.14, 0.05]}, "conductivity_mass_in_electron_masses": {"300 K": [1.0, 1.0, 1.3, 3.0], "600 K": [2.2, 2.2, 2.4, 3.3], "900 K": [3.5, 3.5, 3.5, 4.0]}, "seebeck_mass_in_electron_masses": {"300 K": [0.91, 0.93, 1.2, 4.5], "600 K": [2.5, 2.6, 2.9, 5.0], "900 K": [4.6, 4.6, 4.7, 5.5]}, "highest_power_factor_over_relaxation_time_1e10_W_per_m_K2_s": {"300 K": 14, "600 K": 35, "900 K": 50}, "doping_at_that_power_factor_per_cm3": {"300 K": 1e+21, "600 K": 1e+21, "900 K": 1e+21}, "seebeck_coefficient_at_that_power_factor_microvolt_per_K": {"300 K": 120, "600 K": 204, "900 K": 266}, "gap_of_these_bands_eV": 5.82}, "structure": {"cell": {"a": 5.673, "c": 13.911}, "sites": [["Ca", "6a", 0, 0, 0.25], ["Hf", "6b", 0, 0, 0], ["O", "18e", 0.4065, 0, 0.25]], "relaxed_in": "r²SCAN", "starting_structure": "a calculated one from the Open Quantum Materials Database"}, "ground_state": {"method": "r²SCAN", "program": "dft", "energy_above_hull_meV_per_atom": 32, "magnetic_order": "none"}, "notes_on_the_results": {"notes": ["The bands are r²SCAN's, corrected by a fit to HSE06's own levels at 42 k-points. Near the edges the fit misses a point that is left out of it by about 4 meV, on average.", "The bands have a gap of 5.82 eV, against a gap of 4.77 eV in r²SCAN with spin–orbit coupling.", "Within 0.3 eV of their top, the valence bands have maxima at Γ (one valley), at the zone-boundary point k = (0, 0.5, 1) (3 valleys, 0.27 eV lower) and at Γ (one valley, 0.30 eV lower). Here k is in the reciprocal axes of the conventional cell. Valleys with a barrier of under 15 meV between them count as one.", "The highest power factor is sought among the dopings of 10¹⁷ to 10²¹ per cm³ that give the coefficient the carriers' own sign, and leave the Fermi level within 0.5 eV of the gap. At 300, 600 and 900 K it is still rising at one of those limits.", "The remaining notes are on the crystal's structure and ground state.", "The crystal lies 32 meV per atom above another structure of this formula, one from the Materials Project in space group Pnma."]}, "run_times": {"this_property": ["r²SCAN+SOC single point with band energies, 2 runs (10 atoms, 4×4×4 k-mesh): 13 s (bands at 44 k-points) and 13 s (bands at 56 k-points) on 16 vCPUs (AMD EPYC).", "r²SCAN+SOC single point with band energies, 3 runs (10 atoms, 4×4×4 k-mesh): from 12 s (bands at 6 k-points) to 21 s (bands at 12 k-points) on 4 vCPUs (AMD EPYC), summing to 46 s.", "Gaussian-process model of a hybrid's correction to the bands, 3 runs: 1 to 2 s each on 4 vCPUs (AMD EPYC), summing to 4 s.", "HSE06+SOC single point with band energies, 2 runs (10 atoms, 3×3×3 k-mesh, light settings): 52 s (bands at 20 k-points) and 68 s (bands at 16 k-points) on 16 vCPUs (AMD EPYC).", "BoltzTraP2, band interpolation and Boltzmann transport (10 atoms, 12 bands, 88 irreducible k-points): 7 s on 4 vCPUs (AMD EPYC).", "BoltzTraP2, band interpolation and search for valleys (10 atoms, 12 bands, 88 irreducible k-points): 4 s on 4 vCPUs (AMD EPYC).", "Together these used 43 vCPU-minutes."]}}